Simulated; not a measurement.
{"formula": "Ta3B4", "space_group": "Immm", "property": "electron–phonon coupling and superconductivity", "method": {"name": "Harmonic phonons and their coupling to the electrons by linear response in r²SCAN, without spin–orbit coupling, and then the isotropic Eliashberg equations, with an assumed μ* of 0.13, the conventional value (arXiv:cond-mat/9604124), which we take at the phonons' root mean square energy", "program": "dft", "known_error": "In our tests on 39 superconductors it gave 0.3 to 5.5 times the measured transition temperature, and typically 1.3 times, on 20 its λ was typically 1.5 times the value inferred from experiment, and a few metals that hardly superconduct, or don't, got transitions of up to 12 K."}, "notes": ["The mesh of phonons stands for a supercell 13 Å wide. The electrons' smearing of 0.4 eV, with which the phonons were calculated, can hide a weak charge-density wave. For the sums over the Fermi surface, the phonons and their coupling were interpolated onto a much denser mesh.", "Spin–orbit coupling is left out, which may matter with Ta.", "A transition temperature of zero means that none was found down to 0.1 K.", "Our own script gets the gap at 0 K, which is Δ and not 2Δ, from the isotropic transition by Mitrović's fit, the coherence length from that gap, and the penetration depth from λ and the plasma energy, as means over directions for a crystal without defects."], "caution": "Some of these results are doubtful; see the notes after them.", "structure": {"cell": {"a": 3.134, "b": 3.285, "c": 14.01}, "sites": [["Ta", "2a", 0, 0, 0], ["Ta", "4j", 0.5, 0, 0.1852], ["B", "4i", 0, 0, 0.4358], ["B", "4j", 0.5, 0, 0.3666]], "relaxed_in": "r²SCAN", "starting_structure": "a calculated one from the Materials Project"}, "values": {"electron_phonon_coupling_lambda": 0.37, "lambda_by_the_element_that_moves": {"Ta": 0.25, "B": 0.12}, "three_lowest_branches_share_of_lambda_percent": 25, "most_strongly_coupled_share_of_the_zone_that_gives_half_of_lambda_percent": 42, "superconducting_temperature_K": 0.3, "superconducting_temperature_at_other_mu_star_K": {"0.10": 0.81, "0.16": 0}, "superconducting_temperature_anisotropic_K": 0.36, "superconducting_temperature_by_mcmillans_formula_K": 0.37, "superconducting_temperature_by_allen_and_dynes_formula_K": 0.37, "superconducting_gap_meV": 0.046, "london_penetration_depth_nm": 38, "coherence_length_nm": 2600, "sommerfeld_coefficient_with_phonon_enhancement_mJ_per_K2_per_mol_of_formula_units": 5.4, "states_of_both_spins_at_fermi_level_per_eV_per_atom": 0.24, "plasma_energy_eV": 6.1, "root_mean_square_fermi_speed_1e6_m_per_s": 0.78, "coupling_weighted_logarithmic_mean_phonon_energy_meV": 30, "coupling_weighted_root_mean_square_phonon_energy_meV": 46, "lambda_times_mean_square_phonon_energy_meV2": 780, "phonon_energy_below_which_half_of_lambda_lies_meV": 22, "highest_phonon_energy_meV": 98}, "ground_state": {"method": "r²SCAN", "program": "dft", "energy_above_hull_meV_per_atom": 0, "magnetic_order": "none"}, "notes_on_the_results": {"notes": ["The anisotropic transition temperature is from equations that let the gap vary over the Fermi surface, and follow the density of states away from the Fermi level. At a quarter of that temperature, the middle 90% of the states at the Fermi level have gaps of 0.039 to 0.066 meV, a spread of 50% of their mean. With a transition under 1 K, that spread is unsure, and isn't among the values.", "With an eighth of the points on the mesh for the Fermi surface, λ comes out 6% higher, and the transition 0.2 K higher. That is usually mostly the coarser mesh's own error, and no error bar. The full mesh's density of states is within 3% of the converged one. The phonons' own mesh wasn't refined. The phonons were calculated directly at none of the wavevectors that would double the primitive cell, so an instability there could be missed."]}, "run_times": {"this_property": ["r²SCAN single point, 2 runs (7 atoms): 5 s (144 k-points) and 11 s (1,296 k-points) on 4 vCPUs (AMD EPYC).", "r²SCAN relaxation (7 atoms, 512 k-points, 4 steps): 10 s on 4 vCPUs (AMD EPYC).", "r²SCAN DFPT electron–phonon coupling with its ground state, Boltzmann resistivity and Eliashberg equations (7 atoms, 200 k-points, 25-point q-mesh, 5,400-point fine k- and q-mesh): 67 min on 16 vCPUs (AMD EPYC).", "Together these used 18 vCPU-hours."]}}